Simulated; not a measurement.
{"formula": "Ti4VPd", "space_group": "C2/m", "property": "electric field gradients and quadrupole couplings", "method": {"name": "r²SCAN", "program": "our DFT code", "known_error": "In our tests on 74 crystals, none a known magnet or with a U, 83 quadrupole couplings lay typically 10% from the measured ones, but small ones can be far off, and in four salts with nearly degenerate d orbitals Fe's Mössbauer splittings were mostly 1.6 to 3 times too large."}, "notes": ["The gradients are for atoms at rest. Vzz is the tensor's principal value of largest size. A coupling is the size of eQVzz/h, for the isotope's tabulated quadrupole moment Q (Stone, IAEA, INDC(NDS)-0833, 2021). A site's number counts its element's sites in the structure's order.", "The gradient at Pd is what is left of large parts that cancel. In our repeats of gradients over 0.3 × 10²¹ V/m² that passed our other checks, our DFT code's and VASP's sizes differed by over a quarter at 3 of 36 sites of Pd and 12 of 55 of Pt.", "The gradients are those of the magnetic state, whose order, uneven filling of the orbitals or slight distortion can give a site a gradient or an asymmetry that the structure's symmetry forbids. Where it makes a site's atoms differ, the largest is given. An NQR line leaves out the hyperfine field of that order, which would split it.", "The remaining notes are on the crystal's structure and ground state.", "r²SCAN can give a metal moments that are too large, or that the real one lacks, and can choose the wrong order."], "caution": "Some of these results are doubtful; see the notes after them.", "structure": {"cell": {"a": 10.392, "b": 3.142, "c": 6.213, "beta": 107.44}, "sites": [["Ti", "4i", 0.335, 0, 0.1657], ["Ti", "4i", 0.3367, 0, 0.6699], ["V", "2a", 0, 0, 0], ["Pd", "2c", 0, 0, 0.5]], "relaxed_in": "r²SCAN", "starting_structure": "a calculated one from the Alexandria database"}, "values": {"sites": {"Ti1": {"Vzz_1e21_V_per_m2": 0.65, "asymmetry": 0.58, "isotope": "49Ti", "quadrupole_coupling_size_MHz": 3.86, "highest_NQR_line_MHz": 0.797}, "Ti2": {"Vzz_1e21_V_per_m2": 2.12, "asymmetry": 0.06, "isotope": "49Ti", "quadrupole_coupling_size_MHz": 12.7, "highest_NQR_line_MHz": 2.71}, "V": {"Vzz_1e21_V_per_m2": 3.56, "asymmetry": 0.5, "Vzz_axis": "along c", "isotope": "51V", "quadrupole_coupling_size_MHz": 4.47, "highest_NQR_line_MHz": 0.933}, "Pd": {"Vzz_1e21_V_per_m2": 8.22, "asymmetry": 0.56, "isotope": "105Pd", "quadrupole_coupling_size_MHz": 131, "highest_NQR_line_MHz": 37.3}}}, "ground_state": {"method": "r²SCAN", "program": "our DFT code", "energy_above_hull_meV_per_atom": 0, "magnetic_order": "antiferromagnetic"}, "notes_on_the_results": {"notes": ["By Löwdin's projections, V's d orbitals hold 3.92 electrons, and dxy + dx²−y² − (dxz + dyz)/2 − dz² is +0.03, with z along the axis of Vzz. These counts move charge from anions to cations, so they compare only between sites with like neighbours, and to about 0.03 electron. A positive imbalance makes Vzz more positive, but uneven p orbitals, which aren't counted, often outweigh it.", "At Ti1, Ti2 and Pd, a coarser mesh of k-points may change the gradient by up to a quarter, or by 0.04 × 10²¹ V/m² where it is small."]}, "run_times": {"this_property": ["Our DFT code, r²SCAN single point with electric field gradients, 2 runs (12 atoms, spin-polarised): 66 s (441 k-points) and 2.0 min (972 k-points) on 16 vCPUs (AMD EPYC).", "Our DFT code, r²SCAN single point (12 atoms, 640 k-points, spin-polarised): 1.8 min on 16 vCPUs (AMD EPYC).", "Together these used 77 vCPU-minutes."]}}